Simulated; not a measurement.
{"formula": "Ba2ZrO4", "space_group": "I4/mmm", "property": "point defect", "of": {"defect": "La on Ba's site"}, "method": {"name": "HSE06 supercell at one k-point, with the atoms held where r²SCAN left them after a search in PBEsol, and corrected for its size", "program": "VASP 6.6.1, with our DFT code for the band gap and the permittivities, and pydefect 0.10.1 for the correction", "known_error": "Twenty donors' levels were 0.13 eV from measured ones on average, but the eight deeper than 0.1 eV were 0.3 off and the worst 1.2."}, "notes": ["Charges from +1 to −1 were calculated, in a supercell of 63 atoms whose images lie 11.2 Å apart. There, at one mean-value k-point, away from Γ, VASP relaxed eight defect structures with PBEsol, and then, with r²SCAN, the best at each charge that the defect held. A relaxation stops, often at its first step in the second functional, once it is predicted to gain under 4 meV more in the first or 8 meV in the second, and that gain is counted. One that runs out of steps may have up to 50 meV left. The size correction (after Kumagai and Oba) uses a static permittivity of 20 to 44 by axis.", "Where La has a partly filled d or f shell, its levels are less sure, since its structures and spins are r²SCAN's, and a hybrid too can misplace such a shell.", "A DX centre isn't ruled out, since the search has missed that deep state of charge −1 in other such donors. Only the nearest neighbours are listed, so longer bonds may be left out.", "The remaining notes are on the crystal's structure and ground state.", "The gap in r²SCAN is typically 20 to 30% too narrow, by our tests."], "caution": "Some of these results are doubtful; see the notes after them.", "values": {"host_band_gap_eV": 4.6, "stable_charges": [1, 0], "further_charges_may_be_stable": true, "transition_levels": [{"charges": "+1/0", "above_valence_band_eV": 4.6, "below_conduction_band_eV": 0.0, "kind": "shallow donor"}]}, "structure": {"cell": {"a": 4.196, "c": 13.474}, "sites": [["Ba", "4e", 0, 0, 0.3527], ["Zr", "2a", 0, 0, 0], ["O", "4c", 0, 0.5, 0], ["O", "4e", 0, 0, 0.1572]], "relaxed_in": "r²SCAN", "starting_structure": "a calculated one from the Materials Project"}, "ground_state": {"method": "r²SCAN", "program": "our DFT code", "energy_above_hull_meV_per_atom": 0, "magnetic_order": "none"}, "notes_on_the_results": {"notes": ["VASP then ran HSE06 on three of the defect's structures and on the perfect cell, with the atoms held. Those are the states that were stable in r²SCAN or might become so, and the hybrid hasn't tested any other charge. The valence-band top is the perfect cell's highest level, moved by r²SCAN's step from its k-point to the true top, and the gap of 4.6 eV is HSE06's by our DFT code.", "As the Fermi level rises through the gap, the defect's charge goes from +1 to 0. (+1/0) is shallow: no deeper state of its electron was found, and a hydrogen-like model with a calculated band mass of 0.55 free-electron masses binds it by under 0.01 eV. No negative state was found to be stable in the gap.", "Counting from the valence-band top, the study from r²SCAN's energies, in the same gap, has (+1/0) shallow, under 0.01 eV from the conduction-band bottom by a hydrogen-like model.", "At a charge of +1, it has 9 O at 2.44 to 2.96 Å, where Ba had 9 O at 2.63 to 2.97 Å.", "These further numbers aren't settled. Another state at a charge of 0 isn't counted, since some of the charge is in a band. If it is counted, then by HSE06's own states, at +1 and 0, (+1/0) lies 0.35 eV inside the conduction band. The energy of so spread an electron depends on the cell. At its one k-point, the perfect crystal's lowest empty level lies 0.58 eV above the conduction-band bottom, and the electron gains up to 0.12 eV by exchange with itself.", "A shallow level's depth isn't the hybrid's own, since the model takes its mass and permittivity from the study in r²SCAN. HSE06 often makes so wide a gap too narrow, by a few tenths of an eV or, in the widest, by over 2 eV, so levels may lie further from one edge or both than is given, and one just inside the true gap may be missed."]}, "run_times": {"this_property": ["Our DFT code, r²SCAN single point (7 atoms, 72 k-points): 6 s on 4 vCPUs (AMD EPYC).", "Our DFT code, HSE06 single point with band energies (7 atoms, 75 k-points, bands at 3 k-points): 19 s on 16 vCPUs (AMD EPYC).", "Our DFT code, r²SCAN single point with band energies (7 atoms, 147 k-points, bands at 4 k-points): 6 s on 4 vCPUs (AMD EPYC).", "Our DFT code, r²SCAN DFPT Γ-point phonons, permittivity and Born charges with their ground state (7 atoms, 72 k-points, 72-point k-mesh for the density and further k-points of its own for the field's response): 48 s on 4 vCPUs (Intel Xeon Platinum 8259CL).", "pydefect, finite-size charge corrections, 13 runs: 2 to 4 s each on 4 vCPUs, summing to 34 s.", "Its runs, timed or not, include those on the perfect crystal, and the semilocal search for the defect's structures."]}}